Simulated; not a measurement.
{"formula": "CdTeO3", "space_group": "Pnma", "property": "relaxed structure and ground state", "method": {"name": "BEEF-vdW", "program": "VASP 6.6.1", "in_general": "The crystal is relaxed with density functional theory in VASP, a plane-wave PAW code, using BEEF-vdW, a nonlocal van der Waals functional that was trained on molecules, solids and surfaces, with spin. DFT starts from a learned potential's guess (PET-MAD or PET-OMat) where that lies near the starting structure, and from the starting structure too where the guess goes far. A few collinear magnetic orders are tried wherever a moment survives, and the relaxation keeps the starting symmetry unless such an order lowers it. All this is at 0 K, for perfectly ordered crystals, without zero-point energy, spin–orbit coupling or a Hubbard U. VASP gives the energies, forces and stresses, and our own optimiser moves the atoms and the cell, with the stress corrected for the finite cutoff."}, "values": {"volume_Å3_per_atom": 16.11, "density_g_per_cm3": 5.94, "formation_energy_eV_per_atom": -1.13, "band_gap_eV": 2.63, "least_direct_gap_eV": 2.71, "magnetic_order": "none"}, "structure": {"cell": {"a": 7.717, "b": 14.776, "c": 11.302}, "sites": [["Cd", "8d", 0.0312, 0.0003, 0.2352], ["Cd", "8d", 0.2114, 0.1327, 0.9794], ["Te", "4c", 0.1881, 0.25, 0.23], ["Te", "4c", 0.4353, 0.25, 0.7329], ["Te", "8d", 0.1954, 0.0833, 0.5024], ["O", "4c", 0.1591, 0.25, 0.8539], ["O", "4c", 0.3413, 0.25, 0.0982], ["O", "8d", 0.0064, 0.6502, 0.3335], ["O", "8d", 0.0542, 0.1519, 0.171], ["O", "8d", 0.0876, 0.5964, 0.0796], ["O", "8d", 0.1357, 0.5224, 0.5907], ["O", "8d", 0.2344, 0.5068, 0.87]], "relaxed_in": "BEEF-vdW", "starting_structure": "a measured one from the Crystallography Open Database", "before_relaxation": {"space_group": "Pnma", "cell": {"a": 7.458, "b": 14.522, "c": 11.046}, "sites": [["Cd", "8d", 0.0352, 0.0007, 0.2329], ["Cd", "8d", 0.2169, 0.133, 0.98], ["Te", "4c", 0.1909, 0.25, 0.2336], ["Te", "4c", 0.4254, 0.25, 0.7301], ["Te", "8d", 0.194, 0.085, 0.5002], ["O", "4c", 0.16, 0.25, 0.8448], ["O", "4c", 0.3478, 0.25, 0.0982], ["O", "8d", 0.0145, 0.6492, 0.3335], ["O", "8d", 0.0596, 0.1525, 0.1743], ["O", "8d", 0.0875, 0.5951, 0.074], ["O", "8d", 0.1376, 0.5192, 0.5932], ["O", "8d", 0.2314, 0.508, 0.8686]]}}, "measured": ["Measured at 293 K: a = 7.458 Å, b = 14.522 Å and c = 11.046 Å (Poupon et al., Dalton Transactions, 2017; COD 7041643). The relaxed volume is 7.7% larger. In the measured cell, the relaxed fractional coordinates put every atom within 0.11 Å of its measured place."], "notes_on_the_results": {"notes": ["Relaxed CdTeO₃: space group Pnma, 80 atoms in the primitive cell, 16.11 Å³ per atom, 5.94 g/cm³", "Neighbours: Cd1 has 6 O at 2.31 to 2.49 Å. Cd2 has 7 O at 2.28 to 2.74 Å. Te1 and Te3 have 3 O at 1.90 to 1.95 Å [TeO₃ trigonal pyramid]. Te2 has 3 O (2 at 1.92 and 1 at 1.99 Å) [TeO₃ trigonal pyramid]. O1, O2, O4, O5 and O6 have 1 Te at 1.90 to 1.99 Å and 2 Cd at 2.28 to 2.50 Å. O3 has 1 Te at 1.92 Å and 2 Cd at 2.49 and 2.74 Å. O7 has 1 Te at 1.95 Å and 3 Cd (2 at 2.37 and 1 at 2.41 Å). The shortest Cd–Cd distance is 3.47 Å.", "Formation energy: −1.130 eV per atom, from hcp Cd (space group P6_3/mmc), trigonal Te (space group P3_121) and O₂ molecules.", "Magnetism: no moments survive from a start with parallel spins.", "Band gap (BEEF-vdW): 2.63 eV, indirect, from Γ to a point near k = (0.27, 0, 0). At their nearest, the two edges' k-points lie 0.22 Å⁻¹ apart. The least direct gap is 2.71 eV, at a point near k = (0.1, 0, 0). Here k is in the reciprocal axes of the conventional cell."]}, "run_times": {"this_calculation": ["The learned potential PET-MAD, first guess at the structure, which DFT may not use (80 atoms): 26 s on 4 vCPUs (AMD EPYC).", "VASP, BEEF-vdW single point, 2 runs (80 atoms): 12 min (4 k-points, spin-polarised, light settings) and 38 min (16 k-points) on 32 vCPUs (AMD EPYC).", "The learned potential PET-OMat, finite-difference Hessian to precondition DFT's relaxation (80 atoms): 26 s on 4 vCPUs (AMD EPYC).", "VASP, BEEF-vdW relaxation (80 atoms, 4 k-points, 8 steps): 71 min on 32 vCPUs (AMD EPYC).", "VASP, BEEF-vdW single point with band energies (80 atoms, 12 k-points, bands at 73 k-points): 84 min on 32 vCPUs (AMD EPYC).", "Together these used 110 vCPU-hours."]}}